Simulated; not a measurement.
{"formula": "La6Ge2PS3", "space_group": "C2/m", "property": "vacancy", "of": {"defect": "Ge vacancy", "charge": 0}, "method": {"name": "r²SCAN+rVV10 supercell, relaxed in a fixed cell", "program": "dft", "known_error": "In 25 pure metals the vacancy's energy was 0.3 eV from the measured one on average and up to 1.1 eV off; no alloy or metallic compound was checked, and of magnetic compounds only two oxides, whose O vacancies were 0.3 and 0.9 eV too high."}, "notes": ["It is in a supercell of 48 atoms that repeats every 11.3 Å.", "Its cell was run without spin, so no moment was looked for.", "In the compound the chemical potential of Ge is at most its element's, and wherever it is lower, the vacancy costs less by as much."], "structure": {"cell": {"a": 18.607, "b": 4.292, "c": 8.521, "beta": 102.71}, "sites": [["La", "4i", 0.1654, 0, 0.0826], ["La", "4i", 0.1665, 0, 0.5828], ["La", "4i", 0.4993, 0, 0.754], ["Ge", "4i", 0.3345, 0, 0.6694], ["P", "2a", 0, 0, 0], ["S", "2c", 0, 0, 0.5], ["S", "4i", 0.3341, 0, 0.1664]], "relaxed_in": "r²SCAN+rVV10", "starting_structure": "a calculated one from the Alexandria database"}, "values": {"formation_energy_with_its_atom_put_in_its_element_eV": 2.41, "the_same_with_no_atom_moved_eV": 2.52, "element_as": "Ge (space group Fd-3m)", "change_of_net_moment_muB": null}, "ground_state": {"method": "r²SCAN+rVV10", "program": "dft", "energy_above_hull_meV_per_atom": 17, "magnetic_order": "none"}, "notes_on_the_results": {"notes": ["Relaxing moves the nearest atoms: 6 La by 0.05 Å outwards.", "A learned potential (PET-OMat) gave DFT its first guess, and found no other low minimum by pushing the atoms around this vacancy."]}, "run_times": {"this_property": ["The learned potential PET-OMat, relaxations of a supercell with a vacancy (47 atoms, 1 defect position): 24 s on 16 vCPUs (AMD EPYC).", "r²SCAN+rVV10 relaxation in a fixed cell, 2 runs (18 k-points, 4 steps): 2.1 min (47 atoms) and 3.0 min (48 atoms) on 16 vCPUs (Intel Xeon).", "r²SCAN+rVV10 single point, 3 runs: from 28 s (47 atoms, 18 k-points) to 10 min (47 atoms, 120 k-points) on 16 vCPUs, summing to 11 min.", "r²SCAN+rVV10 single point (12 atoms, 72 k-points): 40 s on 4 vCPUs (Intel Xeon).", "Together these used 4.5 vCPU-hours.", "Its runs, timed or not, include those on the perfect crystal, but not any shared ones behind its element's energy."]}}